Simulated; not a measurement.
{"material": "In₀.₃₁₂₅Al₀.₆₈₇₅N/In₀.₀₆₂₅Ga₀.₉₃₇₅N on GaN(10−10)", "family": "junctions of wurtzite nitrides and oxides", "design": {"substrate": "GaN", "face": "10-10", "first": "In0.3125Al0.6875N", "second": "In0.0625Ga0.9375N"}, "junction": "In₀.₃₁₂₅Al₀.₆₈₇₅N/In₀.₀₆₂₅Ga₀.₉₃₇₅N on GaN(10−10)", "substrate": "GaN", "face": "10-10", "method": "VASP 6.6.1, with our DFT code for larger cells. Each layer is strained to the substrate's lattice and relaxed in r²SCAN+rVV10. Its band edges are HSE06's, plus the shift that spin–orbit coupling gives the valence edge in r²SCAN. In the second layer, the runs without and with the coupling were repeated with a tighter solver, and the shift is from those. A superlattice of the two, relaxed in r²SCAN, lines them up. An alloy's conduction edge is the centre of its lowest unfolded valley. For the first layer, our DFT code then relaxed the small cell and several random ones of 256 atoms in r²SCAN+rVV10, under the same strain, and calculated their levels in HSE06. The random cells' mean edges take the place of the small cell's. They are lined up with that cell by the mean potential at their atoms. The two programs' energies are matched at the small cell's highest filled and lowest empty levels, and our DFT code's unfolded weights are scaled to match VASP's in the small cell. The superlattice, the spin–orbit shift and the structures that are shown are the small cell's.", "check_against_measurements": {"summary": "Against ten measured wurtzite junctions, all with GaN or ZnO as one side, changes in the barrier for holes were worse than predicting none. That comes from ScAlN on GaN, which missed a second-hand value (Jin et al., 2020, as quoted by Lonergan et al., 2026) by 0.79 eV. Our DFT code gives the same barrier within 0.01, and the cause is unchecked. Scandium was left out of these rules after that was seen. The other nine missed by 0.07 on average, where their measured barriers average only 0.11 and none is over 0.25, so they miss the bar too. Of four barriers for electrons, two came out at about half the measured value, and one at over twice it. Larger barriers are unchecked, and the gaps weren't scored.", "properties": {"barrier for electrons": {"bar": "missed, with only four measured junctions against the six needed, which were 0.18 eV off on barriers that average 0.33", "least_change_taken_as_resolved": "0.35 eV"}, "barrier for holes": {"bar": "missed, with an error in a change of 0.25 eV, or 0.09 without one junction with scandium, where predicting no change has 0.17 and the bar is half of that", "least_change_taken_as_resolved": "0.35 eV"}}, "failed": {"barrier for holes, counting one junction with scandium, which was then left out of the family": "an error in a change of 0.25 eV, against a bar of 0.09 and 0.17 for predicting no change"}}, "limits": "The atoms are at rest and the interfaces abrupt. Each layer is taken as coherent and uniform, whether or not it could be grown so. This method's gaps are mostly too small, by up to about 0.3 eV in cubic III–V compounds, 0.5 in cubic II–VI ones and 0.9 in ZnO, so it can close a narrow gap that is really open. In the first layer, the small cell lines indium up in a chain, which tends to lift and split its top valence levels. That is why the edges are from larger cells. The splitting and the structures that are shown, the superlattice's too, have the chain, and aren't the random alloy's. The random cells' standard errors are only from the scatter between them, and their edges aren't known to have converged with their size. In the first layer, the highest level of some random cells is a tail state with little of Γ's weight, and their band itself lies lower. The alloy of the second layer has only its small cell. An alloy's small cell can split its top valence bands without any strain, which lifts its valence edge. The small cell also mixes the valleys, so the conduction edge can lie 0.3 eV or more above the cell's lowest level, and is then uncertain by about 0.1. The check against measurements was made without the larger cells or the tighter solver, so it doesn't test those steps.", "definition": "A barrier is the step in energy that a carrier meets in passing from the first layer into the second, as the mean of the superlattice's two interfaces. For electrons it is the second layer's conduction edge less the first's, and for holes the first layer's valence edge less the second's.", "barriers_eV": {"HSE06": {"electrons": 0.02, "holes": -0.264}, "HSE06 with spin–orbit coupling": {"electrons": 0.02, "holes": -0.266}}, "alignment_as_calculated": "of type II, with electrons in the first layer and holes in the second, whose edges lie 2.96 eV apart, though its smaller barrier is near enough to zero for the method's error to change the type", "first_layer": {"material": "In0.3125Al0.6875N", "cell": "one special quasirandom structure of 32 atoms, and 12 random cells of 256 for its edges", "unstrained_a_by_Vegards_law_A": 3.24, "mean_strain_in_plane_percent": -1.1, "strain_along_growth_axis_percent": 0.75, "mean_tensile_stress_in_plane_GPa": -4.8, "mean_bond_lengths_A": {"Al–N": 1.909, "In–N": 2.101}, "band_gap_eV": {"HSE06": 3.226, "HSE06 with spin–orbit coupling": 3.229}, "standard_errors_of_the_random_cells_mean_eV": {"valence_edge": 0.024, "conduction_edge": 0.009, "gap": 0.027}, "small_cells_HSE06_valleys_above_its_own_conduction_edge_eV": {"Γ": [0.0], "U": [2.01, 2.07, 2.02], "K": [2.66], "M": [2.78, 2.97, 2.82]}, "small_cells_r2SCAN_splitting_of_top_two_valence_bands_by_strain_and_its_low_symmetry_eV": 0.108, "small_cells_own_highest_level_above_the_valence_edge_eV": 0.216, "structure_before_relaxing": {"cell_A": [[10.362, 0.0, 0.0], [0.0, 6.364, 0.0], [0.0, -3.182, 5.649]], "symbols": ["In", "N", "Al", "N", "In", "N", "Al", "N", "Al", "N", "In", "N", "In", "N", "Al", "N", "In", "N", "Al", "N", "Al", "N", "Al", "N", "Al", "N", "Al", "N", "Al", "N", "Al", "N"], "positions_A": [[1.295, 0.0, 1.883], [3.238, 0.0, 1.883], [3.886, 1.591, 0.942], [0.648, 1.591, 0.942], [1.295, -1.591, 4.708], [3.238, -1.591, 4.708], [3.886, 0.0, 3.766], [0.648, 0.0, 3.766], [1.295, 3.182, 1.883], [3.238, 3.182, 1.883], [3.886, 4.773, 0.942], [0.648, 4.773, 0.942], [1.295, 1.591, 4.708], [3.238, 1.591, 4.708], [3.886, 3.182, 3.766], [0.648, 3.182, 3.766], [6.476, 0.0, 1.883], [8.419, 0.0, 1.883], [9.067, 1.591, 0.942], [5.829, 1.591, 0.942], [6.476, -1.591, 4.708], [8.419, -1.591, 4.708], [9.067, 0.0, 3.766], [5.829, 0.0, 3.766], [6.476, 3.182, 1.883], [8.419, 3.182, 1.883], [9.067, 4.773, 0.942], [5.829, 4.773, 0.942], [6.476, 1.591, 4.708], [8.419, 1.591, 4.708], [9.067, 3.182, 3.766], [5.829, 3.182, 3.766]]}, "structure_after_relaxing": {"cell_A": [[10.362, 0.0, 0.0], [0.0, 6.364, 0.0], [0.0, -3.182, 5.654]], "symbols": ["In", "N", "Al", "N", "In", "N", "Al", "N", "Al", "N", "In", "N", "In", "N", "Al", "N", "In", "N", "Al", "N", "Al", "N", "Al", "N", "Al", "N", "Al", "N", "Al", "N", "Al", "N"], "positions_A": [[1.258, 0.011, 1.918], [3.43, 0.122, 1.986], [3.92, 1.626, 0.961], [0.518, 1.72, 0.982], [1.318, -1.622, 4.718], [3.467, -1.603, 4.721], [3.989, 0.007, 3.79], [0.427, -0.027, 3.794], [1.205, 3.161, 1.9], [3.142, 3.048, 1.988], [3.917, 4.721, 0.935], [0.54, 4.636, 1.001], [1.249, 1.614, 4.698], [3.378, 1.598, 4.557], [3.962, 3.17, 3.733], [0.458, 3.198, 3.592], [6.49, 0.044, 1.899], [8.608, -0.001, 1.885], [9.016, 1.613, 0.934], [5.797, 1.751, 0.865], [6.449, -1.579, 4.731], [8.364, -1.606, 4.735], [8.966, -0.014, 3.786], [5.861, 0.014, 3.916], [6.512, 3.181, 1.872], [8.387, 3.163, 1.891], [9.006, 4.736, 0.94], [6.025, 4.657, 0.849], [6.517, 1.598, 4.703], [8.417, 1.599, 4.712], [8.952, 3.187, 3.743], [5.888, 3.188, 3.731]]}}, "second_layer": {"material": "In0.0625Ga0.9375N", "cell": "one special quasirandom structure of 32 atoms", "unstrained_a_by_Vegards_law_A": 3.204, "mean_strain_in_plane_percent": -0.66, "strain_along_growth_axis_percent": 0.49, "mean_tensile_stress_in_plane_GPa": -2.8, "mean_bond_lengths_A": {"Ga–N": 1.946, "In–N": 2.09}, "band_gap_eV": {"HSE06": 2.983, "HSE06 with spin–orbit coupling": 2.983}, "HSE06_valleys_above_conduction_edge_eV": {"Γ": [0.0], "U": [2.27, 2.33, 2.27], "M": [3.13, 3.36, 3.13], "K": [3.27]}, "r2SCAN_splitting_of_top_two_valence_bands_by_strain_and_the_cells_low_symmetry_eV": 0.068, "structure_before_relaxing": {"cell_A": [[10.362, 0.0, 0.0], [0.0, 6.364, 0.0], [0.0, -3.182, 5.572]], "symbols": ["In", "N", "Ga", "N", "Ga", "N", "Ga", "N", "Ga", "N", "Ga", "N", "Ga", "N", "Ga", "N", "Ga", "N", "Ga", "N", "Ga", "N", "Ga", "N", "Ga", "N", "Ga", "N", "Ga", "N", "Ga", "N"], "positions_A": [[1.295, 0.0, 1.857], [3.238, 0.0, 1.857], [3.886, 1.591, 0.929], [0.648, 1.591, 0.929], [1.295, -1.591, 4.643], [3.238, -1.591, 4.643], [3.886, 0.0, 3.714], [0.648, 0.0, 3.714], [1.295, 3.182, 1.857], [3.238, 3.182, 1.857], [3.886, 4.773, 0.929], [0.648, 4.773, 0.929], [1.295, 1.591, 4.643], [3.238, 1.591, 4.643], [3.886, 3.182, 3.714], [0.648, 3.182, 3.714], [6.476, 0.0, 1.857], [8.419, 0.0, 1.857], [9.067, 1.591, 0.929], [5.829, 1.591, 0.929], [6.476, -1.591, 4.643], [8.419, -1.591, 4.643], [9.067, 0.0, 3.714], [5.829, 0.0, 3.714], [6.476, 3.182, 1.857], [8.419, 3.182, 1.857], [9.067, 4.773, 0.929], [5.829, 4.773, 0.929], [6.476, 1.591, 4.643], [8.419, 1.591, 4.643], [9.067, 3.182, 3.714], [5.829, 3.182, 3.714]]}, "structure_after_relaxing": {"cell_A": [[10.362, 0.0, 0.0], [0.0, 6.364, 0.0], [0.0, -3.182, 5.577]], "symbols": ["In", "N", "Ga", "N", "Ga", "N", "Ga", "N", "Ga", "N", "Ga", "N", "Ga", "N", "Ga", "N", "Ga", "N", "Ga", "N", "Ga", "N", "Ga", "N", "Ga", "N", "Ga", "N", "Ga", "N", "Ga", "N"], "positions_A": [[1.3, -0.0, 1.867], [3.411, 0.0, 1.866], [3.919, 1.605, 0.918], [0.592, 1.684, 0.867], [1.281, -1.584, 4.655], [3.243, -1.588, 4.655], [3.92, -0.0, 3.734], [0.591, 0.0, 3.826], [1.281, 3.182, 1.848], [3.242, 3.182, 1.859], [3.919, 4.759, 0.918], [0.592, 4.68, 0.867], [1.281, 1.584, 4.655], [3.243, 1.588, 4.655], [3.869, 3.182, 3.714], [0.662, 3.182, 3.709], [6.469, 0.0, 1.862], [8.43, 0.0, 1.866], [9.025, 1.605, 0.918], [5.861, 1.598, 0.919], [6.472, -1.599, 4.645], [8.409, -1.603, 4.646], [9.024, -0.0, 3.735], [5.861, -0.0, 3.722], [6.472, 3.182, 1.869], [8.41, 3.182, 1.877], [9.025, 4.759, 0.918], [5.861, 4.766, 0.919], [6.472, 1.599, 4.645], [8.409, 1.603, 4.646], [9.064, 3.182, 3.714], [5.819, 3.182, 3.711]]}}, "superlattice_before_relaxing": {"cell_A": [[10.362, 0.0, 0.0], [0.0, 6.364, 0.0], [0.0, 0.0, 22.461]], "symbols": ["In", "N", "Al", "N", "In", "N", "Al", "N", "Al", "N", "In", "N", "In", "N", "Al", "N", "In", "N", "Al", "N", "Al", "N", "Al", "N", "Al", "N", "Al", "N", "Al", "N", "Al", "N", "In", "N", "Al", "N", "In", "N", "Al", "N", "Al", "N", "In", "N", "In", "N", "Al", "N", "In", "N", "Al", "N", "Al", "N", "Al", "N", "Al", "N", "Al", "N", "Al", "N", "Al", "N", "In", "N", "Ga", "N", "Ga", "N", "Ga", "N", "Ga", "N", "Ga", "N", "Ga", "N", "Ga", "N", "Ga", "N", "Ga", "N", "Ga", "N", "Ga", "N", "Ga", "N", "Ga", "N", "Ga", "N", "Ga", "N", "In", "N", "Ga", "N", "Ga", "N", "Ga", "N", "Ga", "N", "Ga", "N", "Ga", "N", "Ga", "N", "Ga", "N", "Ga", "N", "Ga", "N", "Ga", "N", "Ga", "N", "Ga", "N", "Ga", "N", "Ga", "N"], "positions_A": [[1.258, 0.011, 1.918], [3.43, 0.122, 1.986], [3.92, 1.626, 0.961], [0.518, 1.72, 0.982], [1.318, 4.742, 4.718], [3.467, 4.761, 4.721], [3.989, 0.007, 3.79], [0.427, 6.337, 3.794], [1.205, 3.161, 1.9], [3.142, 3.048, 1.988], [3.917, 4.721, 0.935], [0.54, 4.636, 1.001], [1.249, 1.614, 4.698], [3.378, 1.598, 4.557], [3.962, 3.17, 3.733], [0.458, 3.198, 3.592], [6.49, 0.044, 1.899], [8.608, 6.363, 1.885], [9.016, 1.613, 0.934], [5.797, 1.751, 0.865], [6.449, 4.785, 4.731], [8.364, 4.758, 4.735], [8.966, 6.35, 3.786], [5.861, 0.014, 3.916], [6.512, 3.181, 1.872], [8.387, 3.163, 1.891], [9.006, 4.736, 0.94], [6.025, 4.657, 0.849], [6.517, 1.598, 4.703], [8.417, 1.599, 4.712], [8.952, 3.187, 3.743], [5.888, 3.188, 3.731], [1.258, 3.193, 7.572], [3.43, 3.304, 7.641], [3.92, 4.808, 6.615], [0.518, 4.902, 6.637], [1.318, 1.56, 10.372], [3.467, 1.579, 10.375], [3.989, 3.189, 9.444], [0.427, 3.155, 9.448], [1.205, 6.343, 7.554], [3.142, 6.23, 7.643], [3.917, 1.539, 6.589], [0.54, 1.454, 6.655], [1.249, 4.796, 10.352], [3.378, 4.78, 10.212], [3.962, 6.352, 9.387], [0.458, 0.016, 9.246], [6.49, 3.226, 7.553], [8.608, 3.181, 7.539], [9.016, 4.795, 6.589], [5.797, 4.933, 6.519], [6.449, 1.603, 10.385], [8.364, 1.576, 10.389], [8.966, 3.168, 9.44], [5.861, 3.196, 9.57], [6.512, 6.363, 7.526], [8.387, 6.345, 7.545], [9.006, 1.554, 6.594], [6.025, 1.475, 6.503], [6.517, 4.78, 10.357], [8.417, 4.781, 10.366], [8.952, 0.005, 9.397], [5.888, 0.006, 9.385], [1.3, 6.364, 13.175], [3.411, 0.0, 13.174], [3.919, 1.605, 12.227], [0.592, 1.684, 12.175], [1.281, 4.78, 15.963], [3.243, 4.776, 15.963], [3.92, 6.364, 15.043], [0.591, 0.0, 15.134], [1.281, 3.182, 13.156], [3.242, 3.182, 13.167], [3.919, 4.759, 12.227], [0.592, 4.68, 12.175], [1.281, 1.584, 15.963], [3.243, 1.588, 15.963], [3.869, 3.182, 15.022], [0.662, 3.182, 15.017], [6.469, 0.0, 13.17], [8.43, 0.0, 13.174], [9.025, 1.605, 12.226], [5.861, 1.598, 12.227], [6.472, 4.765, 15.953], [8.409, 4.761, 15.955], [9.024, 6.364, 15.043], [5.861, 0.0, 15.03], [6.472, 3.182, 13.177], [8.41, 3.182, 13.185], [9.025, 4.759, 12.226], [5.861, 4.766, 12.227], [6.472, 1.599, 15.953], [8.409, 1.603, 15.955], [9.064, 3.182, 15.022], [5.819, 3.182, 15.019], [1.3, 3.182, 18.752], [3.411, 3.182, 18.751], [3.919, 4.787, 17.803], [0.592, 4.866, 17.752], [1.281, 1.598, 21.54], [3.243, 1.594, 21.54], [3.92, 3.182, 20.619], [0.591, 3.182, 20.711], [1.281, 0.0, 18.733], [3.242, 0.0, 18.743], [3.919, 1.577, 17.803], [0.592, 1.498, 17.752], [1.281, 4.766, 21.54], [3.243, 4.77, 21.54], [3.869, 6.364, 20.599], [0.662, 0.0, 20.594], [6.469, 3.182, 18.746], [8.43, 3.182, 18.75], [9.025, 4.787, 17.803], [5.861, 4.78, 17.804], [6.472, 1.583, 21.53], [8.409, 1.579, 21.531], [9.024, 3.182, 20.62], [5.861, 3.182, 20.607], [6.472, 0.0, 18.754], [8.41, 0.0, 18.761], [9.025, 1.577, 17.803], [5.861, 1.584, 17.804], [6.472, 4.781, 21.53], [8.409, 4.785, 21.531], [9.064, 6.364, 20.599], [5.819, 0.0, 20.596]]}, "superlattice_after_relaxing": {"cell_A": [[10.362, 0.0, 0.0], [0.0, 6.364, 0.0], [0.0, 0.0, 22.461]], "symbols": ["In", "N", "Al", "N", "In", "N", "Al", "N", "Al", "N", "In", "N", "In", "N", "Al", "N", "In", "N", "Al", "N", "Al", "N", "Al", "N", "Al", "N", "Al", "N", "Al", "N", "Al", "N", "In", "N", "Al", "N", "In", "N", "Al", "N", "Al", "N", "In", "N", "In", "N", "Al", "N", "In", "N", "Al", "N", "Al", "N", "Al", "N", "Al", "N", "Al", "N", "Al", "N", "Al", "N", "In", "N", "Ga", "N", "Ga", "N", "Ga", "N", "Ga", "N", "Ga", "N", "Ga", "N", "Ga", "N", "Ga", "N", "Ga", "N", "Ga", "N", "Ga", "N", "Ga", "N", "Ga", "N", "Ga", "N", "Ga", "N", "In", "N", "Ga", "N", "Ga", "N", "Ga", "N", "Ga", "N", "Ga", "N", "Ga", "N", "Ga", "N", "Ga", "N", "Ga", "N", "Ga", "N", "Ga", "N", "Ga", "N", "Ga", "N", "Ga", "N", "Ga", "N"], "positions_A": [[1.256, 0.013, 1.847], [3.413, 0.117, 2.015], [3.858, 1.635, 1.005], [0.557, 1.725, 0.872], [1.322, 4.742, 4.679], [3.47, 4.762, 4.734], [3.993, 0.007, 3.805], [0.439, 6.342, 3.742], [1.214, 3.166, 1.841], [3.125, 3.063, 2.026], [3.855, 4.725, 0.922], [0.589, 4.638, 0.872], [1.258, 1.618, 4.663], [3.389, 1.6, 4.582], [3.966, 3.174, 3.752], [0.454, 3.199, 3.538], [6.483, 0.042, 1.893], [8.616, 6.364, 1.897], [9.049, 1.618, 0.974], [5.736, 1.767, 0.92], [6.457, 4.784, 4.734], [8.374, 4.759, 4.725], [8.974, 6.352, 3.787], [5.869, 0.013, 3.922], [6.5, 3.18, 1.901], [8.389, 3.168, 1.902], [9.048, 4.737, 0.972], [5.96, 4.64, 0.901], [6.52, 1.597, 4.712], [8.425, 1.599, 4.709], [8.953, 3.187, 3.744], [5.893, 3.187, 3.753], [1.263, 3.196, 7.566], [3.436, 3.322, 7.663], [3.929, 4.805, 6.616], [0.529, 4.898, 6.606], [1.314, 1.552, 10.362], [3.456, 1.572, 10.281], [3.998, 3.201, 9.465], [0.447, 3.178, 9.459], [1.217, 6.333, 7.537], [3.148, 6.211, 7.651], [3.916, 1.543, 6.62], [0.558, 1.452, 6.635], [1.315, 4.798, 10.375], [3.453, 4.782, 10.342], [3.972, 6.33, 9.388], [0.478, -0.012, 9.237], [6.5, 3.222, 7.573], [8.622, 3.182, 7.512], [9.027, 4.792, 6.564], [5.808, 4.921, 6.521], [6.476, 1.563, 10.349], [8.375, 1.57, 10.278], [8.982, 3.177, 9.4], [5.865, 3.182, 9.601], [6.523, 6.357, 7.511], [8.4, 6.341, 7.51], [9.021, 1.553, 6.577], [6.027, 1.478, 6.512], [6.48, 4.796, 10.36], [8.375, 4.78, 10.285], [8.97, -0.011, 9.345], [5.888, -0.006, 9.354], [1.307, 6.363, 13.251], [3.424, 0.002, 13.145], [3.975, 1.597, 12.189], [0.547, 1.681, 12.301], [1.276, 4.78, 16.001], [3.243, 4.777, 15.955], [3.921, 6.364, 15.028], [0.584, -0.002, 15.191], [1.275, 3.18, 13.221], [3.257, 3.177, 13.13], [3.98, 4.762, 12.217], [0.543, 4.679, 12.31], [1.274, 1.584, 15.996], [3.24, 1.587, 15.942], [3.868, 3.181, 15.007], [0.66, 3.183, 15.071], [6.483, 0.0, 13.162], [8.429, -0.001, 13.161], [8.988, 1.601, 12.183], [5.915, 1.579, 12.167], [6.468, 4.766, 15.945], [8.406, 4.761, 15.964], [9.022, 6.363, 15.039], [5.86, -0.0, 15.015], [6.477, 3.179, 13.146], [8.402, 3.178, 13.169], [8.986, 4.757, 12.188], [5.92, 4.782, 12.175], [6.471, 1.599, 15.94], [8.406, 1.602, 15.959], [9.06, 3.182, 15.017], [5.818, 3.183, 14.995], [1.294, 3.18, 18.763], [3.405, 3.167, 18.73], [3.912, 4.791, 17.806], [0.584, 4.871, 17.784], [1.272, 1.606, 21.56], [3.248, 1.601, 21.634], [3.908, 3.163, 20.598], [0.568, 3.165, 20.707], [1.27, 0.007, 18.755], [3.238, 0.019, 18.735], [3.918, 1.576, 17.778], [0.58, 1.497, 17.775], [1.219, 4.764, 21.518], [3.164, 4.769, 21.388], [3.857, 6.391, 20.595], [0.638, 0.021, 20.609], [6.462, 3.183, 18.732], [8.42, 3.181, 18.779], [9.016, 4.79, 17.826], [5.855, 4.789, 17.799], [6.443, 1.622, 21.563], [8.393, 1.584, 21.642], [9.005, 3.17, 20.661], [5.854, 3.191, 20.581], [6.462, 0.006, 18.768], [8.399, 0.003, 18.799], [9.014, 1.577, 17.82], [5.859, 1.581, 17.792], [6.505, 4.765, 21.522], [8.447, 4.784, 21.616], [9.041, 6.379, 20.652], [5.817, 0.01, 20.629]]}, "run_times": ["r²SCAN+rVV10 relaxation of the 32-atom cell in our DFT code (32 atoms): 19 s on 16 vCPUs (Intel Xeon).", "HSE06 levels of the 32-atom cell in our DFT code (32 atoms): 49 s on 16 vCPUs (Intel Xeon).", "r²SCAN+rVV10 relaxation of a random cell of 256 atoms in our DFT code, 12 runs (256 atoms): 122 to 374 s each on 32 vCPUs (AMD EPYC, Intel Xeon).", "HSE06 levels of a random cell of 256 atoms in our DFT code, 6 runs (256 atoms): 95 to 264 s each on 32 vCPUs (AMD EPYC, Intel Xeon).", "HSE06 levels of a random cell of 256 atoms in our DFT code, 6 runs (256 atoms): 15 to 23 s each on one H100."]}